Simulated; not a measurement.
{"formula": "NbFeRh6", "space_group": "P4/mmm", "property": "relaxed structure and formation energy", "method": {"name": "r²SCAN", "program": "dft", "known_error": "On magnetic metals in our tests, it missed measured formation enthalpies by 0.08 eV per atom and volumes by 2% on average. Its competing phases and elements may have used any of our builds. Put on one zero, their energies agreed within 0.13 meV per atom in nine of ten, but about one magnetic run in fifty ended in another state."}, "notes": ["A learned potential took the relaxation's first steps, and DFT finished it. No distortion of lower symmetry was looked for, except any that an order of spins or orbitals brings, so the crystal may be unstable against one.", "The hull is built from a list of measured and predicted phases of these elements, in the same method. Most of those were relaxed by a learned potential and then loosely by DFT, which in a few left the potential's cell as it was.", "In our tests the cohesive energies of 22 transition metals missed by 0.4 eV per atom on average, and a compound carries its elements' errors in proportion.", "The states at the Fermi level are averaged over about 0.1 eV.", "A label such as Rh1 counts that element's sites, in the structure's order.", "The formation energy is relative to bcc Nb, ferromagnetic bcc Fe and fcc Rh.", "Our list of phases has no other structure of this formula, so none was compared.", "r²SCAN puts the magnetic metals Cr, Fe and Co too low in energy beside many of their compounds, so one that has been made can seem unstable, most of all where that element is among its competing phases. In our tests, the formation energies of CoSb, Co₂P, Zr₂Co, HfCo₂, FeGe, FeSi and Cr₃Si lay about 0.1 to 0.2 eV per atom above measured ones, but those of Pt's alloys with Cr or Fe (CrPt₃, FePt, FePt₃ and Fe₃Pt) lay about as far below.", "r²SCAN can give a metal moments that are too large, or that the real one lacks, and can choose the wrong order."], "structure": {"cell": {"a": 5.416, "c": 3.817}, "sites": [["Nb", "1a", 0, 0, 0], ["Fe", "1c", 0.5, 0.5, 0], ["Rh", "2f", 0, 0.5, 0], ["Rh", "4k", 0.2532, 0.2532, 0.5]], "relaxed_in": "r²SCAN", "before_relaxation": {"source": "a calculated one from the Alexandria database", "space_group": "P4/mmm", "cell": {"a": 5.471, "c": 3.843}, "sites": [["Nb", "1a", 0, 0, 0], ["Fe", "1c", 0.5, 0.5, 0], ["Rh", "2f", 0, 0.5, 0], ["Rh", "4k", 0.2539, 0.2539, 0.5]]}}, "values": {"formation_energy_eV_per_atom": -0.337, "energy_above_hull_meV_per_atom": 14, "cohesive_energy_eV_per_atom": 5.8, "band_gap_eV": 0.0, "states_at_fermi_level_per_eV_per_atom": 0.63, "unenhanced_sommerfeld_coefficient_mJ_per_K2_per_mol_of_atoms": 1.49, "density_g_per_cm3": 11.36, "volume_Å3_per_atom": 14.0, "magnetic_order": "ferromagnetic", "kind_of_order_is_decided_in_this_method": true, "net_moment_μB_per_formula_unit": 4.01, "dimensions_of_bonding": 3, "is_polar": false, "nearest_neighbours_Å": {"Rh–Rh": 2.67, "Fe–Rh": 2.69, "Nb–Rh": 2.71}, "neighbours": {"Nb": "12 Rh (4 at 2.71 and 8 at 2.72 Å) [cuboctahedron]", "Fe": "12 Rh (8 at 2.69 and 4 at 2.71 Å) [cuboctahedron]", "Rh1": "8 Rh at 2.70 Å, 2 Nb at 2.71 Å and 2 Fe at 2.71 Å [cuboctahedron]", "Rh2": "8 Rh (2 at 2.67, 4 at 2.70 and 2 at 2.74 Å), 2 Fe at 2.69 Å and 2 Nb at 2.72 Å [cuboctahedron]"}, "shortest_distances_of_other_pairs_Å": {"Nb–Nb": 3.82, "Fe–Fe": 3.82, "Nb–Fe": 3.83}, "lowest_mixture_of_other_formulas": [{"formula": "NbRh3", "space_group": "P6_3/mmc", "share_of_atoms": 0.5, "formation_energy_eV_per_atom": -0.582, "structure_is_from": "the Materials Project"}, {"formula": "FeRh7", "space_group": "Fm-3m", "share_of_atoms": 0.333, "formation_energy_eV_per_atom": -0.065, "structure_is_from": "Alexandria"}, {"formula": "FeRh", "space_group": "Pm-3m", "share_of_atoms": 0.167, "formation_energy_eV_per_atom": -0.235, "structure_is_from": "the Materials Project"}], "energy_above_that_mixture_meV_per_atom": 14}, "run_times": {"relaxation_and_ground_state": ["The learned potential PET-OMat, first guess at the structure, which DFT may not use (8 atoms): 10 s on 4 vCPUs (AMD EPYC).", "r²SCAN single point, 10 runs: from 8 s (8 atoms, 300 k-points, light settings) to 29 s (8 atoms, 896 k-points, spin-polarised) on 4 vCPUs (AMD EPYC), summing to 2.9 min.", "r²SCAN single point, 5 runs (spin-polarised): from 11 s (16 atoms, 192 k-points, light settings) to 68 s (32 atoms, 224 k-points) on 16 vCPUs (AMD EPYC), summing to 2.7 min.", "r²SCAN relaxation, 4 runs (spin-polarised): from 10 s (8 atoms, 320 k-points, 5 steps) to 52 s (32 atoms, 80 k-points, 4 steps) on 16 vCPUs (AMD EPYC), summing to 97 s.", "r²SCAN single point with band energies (8 atoms, 896 k-points, bands at 198 k-points, spin-polarised): 15 s on 16 vCPUs (AMD EPYC).", "Together these used 85 vCPU-minutes."]}}